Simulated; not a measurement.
{"title": "A matched pair for the selective deposition of HfO₂: HfCp(NMe₂)₃, with IMe as the inhibitor, on W(110) and on Si₃N₄", "precursor": "HfCp(NMe₂)₃ [(cyclopentadienyl)tris(dimethylamido)hafnium]", "inhibitor": "IMe [1,3-dimethylimidazol-2-ylidene]", "co-reactant": "H₂O [water]", "series": ["Selective deposition: each precursor, after IMe [1,3-dimethylimidazol-2-ylidene], on two surfaces. The first is bare W(110), and the second is amorphous Si₃N₄ with 4.3 NH₂ and 4.3 NH per nm²", "Selective deposition: HfCp(NMe₂)₃ [(cyclopentadienyl)tris(dimethylamido)hafnium], after each inhibitor, on two surfaces. The first is bare W(110), and the second is amorphous Si₃N₄ with 4.3 NH₂ and 4.3 NH per nm²"], "method": "Plane-wave PAW DFT, on periodic slabs. Learned potentials quenched any glass and proposed the poses and paths, and r²SCAN+rVV10 refined the lowest, so it gives the structures, bond lengths and charges. The other functionals' energies are single points on those structures, with hybrids only where the slab has a gap. A lower pose or path may exist, and only a few sorts of first reaction were searched. On a layer those were up to three sorts at what is left of the surface, and one attack on the inhibitor.", "known_errors": "Such calculations failed our test of whether they predict a measured selectivity. A kinetic rule, which we fixed beforehand, turned their energies into a call of growth on one surface, on the other, or with no selectivity. It was right for 22 of 50 published cases (44%), where always saying “no selectivity” is right for 25. Of the 25 selective cases it got 6 and had 3 backwards, and it called 9 of the other 25 selective. Where all the functionals agreed it was right for 19 of 38. On 24 further cases it got 11, as does that same guess. This tests the slabs, the energies and that rule together, and says nothing of any one energy's accuracy. The simpler comparisons of rates that are given here weren't tested themselves, and neither they nor the methods' agreement should be read as a forecast of whether or where a film grows. Each surface is one small, ideal patch, which is taken to stay as it is. A rate is that of the most reactive site that was found, however scarce, so a face with few such sites can seem as reactive as one with many. Steps, grain boundaries, dirt, later reactions, the precursor's decomposition in the gas and the growth of nuclei are left out, so a ratio of first steps' rates isn't a film's selectivity. This method's transition states missed our check against measurements: r²SCAN+rVV10 put 18 of 19, mostly of small molecules on silicon and metals, lower against the gas than experiments do, and was off by 0.38 eV on average (76% of their mean size, or 3.7 decades in a rate at 250 °C), and rev-vdW-DF2 by 0.30 eV (59%). A second check judged r²SCAN+rVV10's mean errors by pass marks that we fixed beforehand. Its measurements are mostly of small molecules, and its desorptions mostly of weakly bound ones, near 200 K. The 55 free-energy barriers to desorption from metals were 22% off, mostly too high, which passes, but is no better than guessing one value for all (rev-vdW-DF2 was 30% off, mostly too low, and misses). Without Au and Ag r²SCAN+rVV10's error is 32%, which would miss. The 31 on bare oxides and graphite were 18% off, which passes (rev-vdW-DF2 was 29% off, and misses). The 20 prefactors of desorption were 1.5 decades off, mostly too high, which only just passes, but is no better than guessing one value for all. The 16 free-energy barriers to a first reaction on metals were 26% off, mostly too low, which misses (rev-vdW-DF2 was 26% off, mostly too low, and misses). The 14 free-energy barriers to a layer's decomposition on metals were 51% off, mostly too high, which misses, and is no better than guessing one value for all (rev-vdW-DF2 was 50% off, and misses). The worst was four times too high, in a perfect layer that left its fragments no free site, and 3 more layers gave no value. The 10 chances that a precursor reacts at a collision were 4.2 decades off, too high in 8, which misses, and is no better than guessing one value for all (rev-vdW-DF2 was 4.0 decades off, too high in 8, and misses). About half of those references are our estimates from the dose that saturates a face, whereas the calculation is for its best site. The 12 chances that H₂ or CH₄ reacts at a collision with a metal were 1.6 decades off, too high in 12, which passes (rev-vdW-DF2 was 1.0 decades off, too high in 10, and passes). The 43 full layers' densities were 27% off, which misses. On metals the outcome was right for 42 of 43 molecules that react on heating, and 18 of 27 that leave whole, which misses. Another 5 of its slowest cases hadn't ended. No rate was checked for a precursor of Mo, Ru or Hf, on a native oxide, or for any precursor on a layer. The Si₃N₄ slab isn't in its lowest form. The values here count from the slab as it was prepared, unless they say otherwise.", "definitions": "Energies are electronic ones, in eV, with no zero-point term. A binding energy, a top and a reaction energy count from the surface and the molecule apart, and are negative where they lie lower. A reaction's top is its highest saddle, or what stands in for one, and its products may lie higher still. Its barrier is that top above the whole molecule's bound state, as it's given. No barrier was searched between that state and the gas or a path's start, so the desorption barrier is taken as the binding's size. A reaction's values are those of the site where its path was followed, and its product may lie lower at another. A table of the fastest reaction's rates takes each method's own fastest at each temperature. But on a layer each reaction's way in from the gas was followed too, and gives the top where it's the harder step. A layer's loss counts from the intact layer, with any co-reactant apart. It's that of one of the better-held molecules, so a weaker one may go sooner, and the last ones later. A method that has no value for it is given r²SCAN+rVV10's in the fates. Those and the uptakes are a freshly dosed layer's, before any co-reactant. A star marks what is bound to the surface, and ·H a molecule or ligand that has taken up a hydrogen.", "rates": {"about": "Rates are by transition-state theory, from each named method's energies on r²SCAN+rVV10's structures, with a value for each temperature. The spread is the range of the methods' logarithms. rev-vdW-DF2 and optB88-vdW are close kin, so their agreement shows little. Gases are ideal, with their translation, rigid rotation, symmetry number and spin. Calculated vibrations are r²SCAN+rVV10's harmonic ones, of the whole molecule and of the surface's light atoms that it engages. A small imaginary one counts as real, and any under 50 cm⁻¹ is raised to that. Estimated vibrations come from a rule of ours, which turns a gas's rigid motions into soft vibrations and is fitted to calculated ones, so their prefactors are only typical ones. On 919 calculated states, most of them outside that fit, it misses the free energy's thermal part by 12% on average (about 13-fold in a rate at 280 °C), and by far more with bulky ligands, so it's shifted to match a like calculated state where there is one. For a bulky precursor that is bonded or reacting on an insulator's layer, that shift instead comes from fits of ours to how tightly its structure is held, made on about 4,000 calculated states. With each face left out in turn, they miss those states' thermal part by 5% on average (about threefold in a rate at 250 °C). They're less sure in the most crowded states, and at a top that is no saddle. On a conductor's layer the same fits are used, and are less sure, since they were made on insulators. They're corrected there by half of their mean miss on the clean face, for that precursor or else for others. Every site is taken to cover 0.2 nm², to match the calculated one, to ignore its neighbours and to trap each molecule that strikes it while it's empty. Desorption follows from that by detailed balance. “At once” marks a constant over kT/h, about 10¹³ s⁻¹, where this theory fails and no spread is given. A reaction's rate is how fast an unreacted site is converted for good, if that were its only reaction. A product can fall back until its by-product leaves, or until a further step uses it up, which is assumed to take a second. Only the time that a site spends unreacted is counted, so a rate can exceed that step's. A layer's group that leaves as a molecule counts as lost only once it's in the gas. An H atom that splits off an arriving molecule on a metal is assumed not to return. The rate includes the wait for a molecule, so it can't exceed the collisions, and methods that all reach that limit may still differ on the barrier. Tunnelling, other conformers and a weakly bound molecule's free gliding are left out, so the spread isn't the whole error. These are single steps on an ideal face, and not rates of growth.", "celsius": [150, 250, 350], "pressures_Pa": {"precursor": 10, "inhibitor": 100, "co-reactant": 100}}, "surfaces": {"W(110)": {"is": "bare W(110)", "work_function_eV": {"r²SCAN+rVV10": 4.99}}, "Si₃N₄": {"is": "amorphous Si₃N₄ with 4.3 NH₂ and 4.3 NH per nm²", "note": "This is one patch of 1.2 nm² of one glass, whose sites differ from each other and from other patches'. Its top has tetrahedra that share an edge, which may be unusually reactive.", "slab's_band_edges_from_the_vacuum_eV": {"r²SCAN+rVV10": {"highest_filled": -4.53, "lowest_empty": -0.76}, "HSE06-D3(BJ)": {"highest_filled": -5.15, "lowest_empty": -0.75}}}}, "precursor_on_the_clean_surfaces": {"W(110)": {"cell": "1.13 nm², 64 atoms before the gas, 3×3 k-points and 510 eV", "doubts": ["Some of these results are doubtful; see the notes after them."], "whole_molecule": {"held_by": "3 bonds between its Hf and the face's W, 7 bonds between its C and the face's W and 2 bonds between its N and the face's W", "shortest_distances_Å": {"its Hf to the face's W": 2.91, "its C to the face's W": 2.22, "its N to the face's W": 2.3}, "its_most_stretched_bond": "Hf–C, by 90%", "bader_charge_of_the_bound_molecule_e": -1.34, "binding_energy_eV": {"r²SCAN+rVV10": -4.46, "rev-vdW-DF2": -3.85, "optB88-vdW": -3.6, "spread": "0.86 eV (19%)"}, "vibrations": "calculated", "desorption": {"log10_prefactor_per_second_at_250_C": 22.3, "log10_rate_constant_per_second": {"r²SCAN+rVV10": [-31.5, -21.2, -14.2], "rev-vdW-DF2": [-24.2, -15.3, -9.3], "optB88-vdW": [-21.2, -12.9, -7.2], "spread": [10.3, 8.3, 7.0]}}}, "fastest_reaction_by_r²SCAN+rVV10_at_250_C": {"equation": "HfCp(NMe₂)₃ → C₁₁H₂₂HfN₃* + H*, by C–H scission", "doubts": ["Its top is the highest structure on the lowest way through all that DFT's search calculated, and may be no true saddle.", "Some of these results are doubtful; see the notes after them."], "sort": "scission of one of its C–H bonds", "lengths_at_its_top_Å": {"C–H, parting": 1.48}, "bader_charge_of_the_gas's_atoms_at_its_end_e": -2.16, "barrier_eV": {"r²SCAN+rVV10": 0.51, "rev-vdW-DF2": 0.52, "optB88-vdW": 0.62, "spread": "0.11 eV (22%)"}, "vibrations": "calculated", "log10_prefactor_per_second_at_250_C": 12.9, "notes_on_the_results": {"doubts": ["An approximate top stands in for its transition state, so its rate is rough.", "On its path the molecule comes near its periodic image, so the values include that contact."]}}, "log10_rate_of_the_fastest_reaction_per_site_per_second": {"r²SCAN+rVV10": [4.1, 4.1, 4.0], "rev-vdW-DF2": [4.1, 4.1, 4.0], "optB88-vdW": [4.1, 4.1, 4.0], "spread": [0.0, 0.0, 0.0]}, "other_reactions": [{"equation": "HfCp(NMe₂)₃ → Hf(C₅H₅)(NMe₂)₂* + NMe₂*", "doubts": ["Some of these results are doubtful; see the notes after them."], "notes_on_the_results": {"doubts": ["On its path the molecule comes near its periodic image, so the values include that contact.", "Its reaction energy is that of a lower form of the product, to which no way was calculated."]}}, {"equation": "HfCp(NMe₂)₃ → Hf(NMe₂)₃* + C₅H₅*", "no_result": "DFT followed it, but its top, its product or its rate was unsound, so its values are left out. As calculated it wasn't clearly faster than those that are given, though it might be."}], "notes_on_the_results": {"doubts": ["The bound molecule comes within 2.2 Å of its periodic image, so its energy includes that contact.", "The bound molecule has a bond far longer than in the gas (Hf–C, by 90%), so it's only loosely called whole. Its binding, and the barriers that count from it, are those of a molecule that has already opened or partly come apart."]}}, "Si₃N₄": {"cell": "1.16 nm², 105 atoms before the gas, 1×1 k-points and 510 eV", "doubts": ["Some of these results are doubtful; see the notes after them."], "whole_molecule": {"held_by": "1 hydrogen bond between its N and the face's H", "shortest_distances_Å": {"its N to the face's H": 2.15}, "bader_charge_of_the_bound_molecule_e": 0.0, "binding_energy_eV": {"r²SCAN+rVV10": -1.09, "rev-vdW-DF2": -0.96, "optB88-vdW": -1.28, "HSE06-D3(BJ)": -1.22, "ωB97M-V": -1.21, "spread": "0.32 eV (29%)"}, "vibrations": "calculated", "desorption": {"log10_prefactor_per_second_at_250_C": 19.2, "log10_rate_constant_per_second": {"r²SCAN+rVV10": [7.5, 9.8, 11.3], "rev-vdW-DF2": [9.1, 11.1, 12.3], "optB88-vdW": [5.3, 8.0, 9.8], "HSE06-D3(BJ)": [6.1, 8.6, 10.3], "ωB97M-V": [6.1, 8.6, 10.3], "spread": [3.8, 3.1, 2.5]}}}, "fastest_reaction_by_r²SCAN+rVV10_at_250_C": {"equation": "N–H* + HfCp(NMe₂)₃ → N–Hf(C₅H₅)(NMe₂)₂* + HNMe₂", "sort": "exchange of its NMe₂ with the face's N–H", "lengths_at_its_top_Å": {"N–H, parting": 1.25, "H–N, forming": 1.35, "Hf–N, forming": 2.56}, "barrier_eV": {"r²SCAN+rVV10": 0.61, "rev-vdW-DF2": 0.66, "optB88-vdW": 0.67, "HSE06-D3(BJ)": 0.62, "ωB97M-V": 0.67, "spread": "0.06 eV (10%)"}, "reaction_energy_with_the_by_product_in_the_gas_eV": {"r²SCAN+rVV10": -0.83, "rev-vdW-DF2": -0.72, "optB88-vdW": -0.96, "HSE06-D3(BJ)": -1.06, "ωB97M-V": -1.0, "spread": "0.34 eV (41%)"}, "desorption_barrier_of_the_by_product_eV": {"r²SCAN+rVV10": 0.34, "rev-vdW-DF2": 0.2, "optB88-vdW": 0.33, "HSE06-D3(BJ)": 0.26, "ωB97M-V": 0.4, "spread": "0.20 eV (59%)"}, "vibrations": "calculated", "log10_prefactor_per_second_at_250_C": 11.1}, "log10_rate_of_the_fastest_reaction_per_site_per_second": {"r²SCAN+rVV10": [1.5, 0.4, -0.4], "rev-vdW-DF2": [-0.6, -1.3, -1.8], "optB88-vdW": [3.0, 1.6, 0.7], "HSE06-D3(BJ)": [2.8, 1.5, 0.6], "ωB97M-V": [2.2, 1.0, 0.2], "spread": [3.6, 2.9, 2.5]}, "other_reactions": [{"equation": "N–H* + HfCp(NMe₂)₃ → N–Hf(NMe₂)₃* + CpH", "doubts": ["Some of these results are doubtful; see the notes after them."], "r²SCAN+rVV10": {"reaction_energy_with_the_by_product_in_the_gas_eV": -0.12}, "notes_on_the_results": {"doubts": ["On its path the molecule comes near its periodic image, so the values include that contact."]}}, {"equation": "HfCp(NMe₂)₃ → HfC₁₁H₂₃N₃*, with new covalent bonds", "no_result": "DFT followed it, but its top, its product or its rate was unsound, so its values are left out. As calculated it wasn't clearly faster than those that are given, though it might be."}], "notes_on_the_results": {"doubts": ["The search for poses also met a reacted state at about -1.5 eV in r²SCAN+rVV10, below the bound molecule and every product on the surface that is given. No path to it is given, so the molecule may be held more firmly than these values and rates suggest."]}}}, "inhibitor_on_the_clean_surfaces": {"W(110)": {"cell": "1.13 nm², 64 atoms before the gas, 3×3 k-points and 510 eV", "whole_molecule": {"held_by": "7 bonds between its C and the face's W and 2 bonds between its N and the face's W", "shortest_distances_Å": {"its C to the face's W": 2.11, "its N to the face's W": 2.1}, "its_most_stretched_bond": "C–C, by 8%", "bader_charge_of_the_bound_molecule_e": -1.21, "binding_energy_eV": {"r²SCAN+rVV10": -4.1, "rev-vdW-DF2": -3.63, "optB88-vdW": -3.43, "spread": "0.67 eV (16%)"}, "vibrations": "calculated", "desorption": {"log10_prefactor_per_second_at_250_C": 19.4, "log10_rate_constant_per_second": {"r²SCAN+rVV10": [-29.2, -19.9, -13.6], "rev-vdW-DF2": [-23.5, -15.3, -9.8], "optB88-vdW": [-21.2, -13.4, -8.2], "spread": [8.0, 6.5, 5.4]}}}, "fastest_reaction_by_r²SCAN+rVV10_at_250_C": {"equation": "IMe → C₅H₇N₂* + H*, by C–H scission", "doubts": ["Some of these results are doubtful; see the notes after them."], "sort": "scission of one of its C–H bonds", "lengths_at_its_top_Å": {"C–H, parting": 1.48}, "bader_charge_of_the_gas's_atoms_at_its_end_e": -2.01, "barrier_eV": {"r²SCAN+rVV10": 1.07, "rev-vdW-DF2": 1.02, "optB88-vdW": 1.1, "spread": "0.08 eV (7%)"}, "top_eV": {"r²SCAN+rVV10": -3.04, "rev-vdW-DF2": -2.61, "optB88-vdW": -2.34, "spread": "0.70 eV (23%)"}, "reaction_energy_eV": {"r²SCAN+rVV10": -4.5, "rev-vdW-DF2": -3.88, "optB88-vdW": -3.58, "spread": "0.92 eV (20%)"}, "vibrations": "calculated", "log10_prefactor_per_second_at_250_C": 12.6, "notes_on_the_results": {"doubts": ["Its reaction energy is that of a lower form of the product, to which no way was calculated."]}}, "log10_rate_of_the_fastest_reaction_per_site_per_second": {"r²SCAN+rVV10": [1.8, 3.9, 5.0], "rev-vdW-DF2": [2.4, 4.3, 5.2], "optB88-vdW": [1.5, 3.6, 4.9], "spread": [0.9, 0.7, 0.3]}}, "Si₃N₄": {"cell": "1.16 nm², 105 atoms before the gas, 1×1 k-points and 510 eV", "whole_molecule": {"held_by": "2 hydrogen bonds between its C and the face's H", "shortest_distances_Å": {"its C to the face's H": 2.24}, "bader_charge_of_the_bound_molecule_e": 0.03, "binding_energy_eV": {"r²SCAN+rVV10": -0.96, "rev-vdW-DF2": -0.89, "optB88-vdW": -1.07, "HSE06-D3(BJ)": -1.02, "ωB97M-V": -1.01, "spread": "0.18 eV (19%)"}, "vibrations": "calculated", "desorption": {"log10_prefactor_per_second_at_250_C": 16.3, "log10_rate_constant_per_second": {"r²SCAN+rVV10": [6.3, 8.3, 9.5], "rev-vdW-DF2": [7.1, 8.9, 10.1], "optB88-vdW": [4.9, 7.1, 8.6], "HSE06-D3(BJ)": [5.6, 7.7, 9.0], "ωB97M-V": [5.6, 7.7, 9.1], "spread": [2.2, 1.8, 1.5]}}}, "fastest_reaction_by_r²SCAN+rVV10_at_250_C": {"equation": "N–H* + IMe → N* and (IMe·H)*", "doubts": ["Some of these results are doubtful; see the notes after them."], "sort": "protonation of its carbene by the face's N–H", "lengths_at_its_top_Å": {"N–H, parting": 1.42, "H–C, forming": 1.3}, "bader_charge_of_the_gas's_atoms_at_its_end_e": 0.49, "barrier_eV": {"r²SCAN+rVV10": 0.46, "rev-vdW-DF2": 0.42, "optB88-vdW": 0.46, "HSE06-D3(BJ)": 0.48, "ωB97M-V": 0.63, "spread": "0.21 eV (46%)"}, "top_eV": {"r²SCAN+rVV10": -0.5, "rev-vdW-DF2": -0.48, "optB88-vdW": -0.61, "HSE06-D3(BJ)": -0.54, "ωB97M-V": -0.38, "spread": "0.23 eV (46%)"}, "reaction_energy_eV": {"r²SCAN+rVV10": -0.59, "rev-vdW-DF2": -0.55, "optB88-vdW": -0.71, "HSE06-D3(BJ)": -0.63, "ωB97M-V": -0.56, "spread": "0.16 eV (27%)"}, "vibrations": "calculated", "log10_prefactor_per_second_at_250_C": 11.3, "notes_on_the_results": {"doubts": ["By r²SCAN+rVV10 at 250 °C its product mostly falls back, so its rate rests on the assumed further step, and would be higher if that is quicker."]}}, "log10_rate_of_the_fastest_reaction_per_site_per_second": {"r²SCAN+rVV10": [-6.9, -8.0, -8.7], "rev-vdW-DF2": [-7.3, -8.3, -9.0], "optB88-vdW": [-6.1, -6.9, -7.8], "HSE06-D3(BJ)": [-6.6, -7.6, -8.4], "ωB97M-V": [-7.4, -8.3, -9.0], "spread": [1.3, 1.4, 1.2]}}}, "inhibitor_layers": {"W(110)": {"form": "a layer of C₅H₇N₂ from IMe, held by C–W bonds (IMe → C₅H₇N₂* + ½ H₂)", "molecules_in_the_cell": 5, "molecules_per_nm2": 3.4, "height_Å": 5.3, "bonds_to_the_face": {"C–W": {"for_each_molecule": 2.8, "mean_Å": 2.29}}, "share_of_the_face_hidden_from_above": 0.92, "widest_opening_from_above_Å": 1.5, "widest_opening_with_one_missing_Å": 4.3, "energy_of_adding_the_first_eV": {"r²SCAN+rVV10": -3.41, "rev-vdW-DF2": -3.02, "optB88-vdW": -2.8, "spread": "0.61 eV (18%)"}, "loss_by_H₂O": {"equation": "C₅H₇N₂* + H₂O → IMe + OH*", "doubts": ["Some of these results are doubtful; see the notes after them."], "top_eV": {"rev-vdW-DF2": 0.23, "optB88-vdW": 0.17}, "note": "In r²SCAN+rVV10 its top is crossed far faster than this, and the rate is set by the escape of what leaves.", "reaction_energy_with_the_by_product_adsorbed_eV": {"r²SCAN+rVV10": -0.61, "rev-vdW-DF2": -0.55, "optB88-vdW": -0.69, "spread": "0.14 eV (23%)"}, "reaction_energy_with_the_by_product_in_the_gas_eV": {"r²SCAN+rVV10": 1.13, "rev-vdW-DF2": 0.97, "optB88-vdW": 0.95, "spread": "0.18 eV (16%)"}, "the_same_with_the_product_settled_to_a_lower_form_which_the_rates_do_not_use_eV": {"r²SCAN+rVV10": 0.85, "rev-vdW-DF2": 0.71, "optB88-vdW": 0.73, "spread": "0.14 eV (16%)"}, "vibrations": "calculated", "notes_on_the_results": {"doubts": ["The layer is crowded, in that its weakest molecule gains 1.5 eV less than a lone one in r²SCAN+rVV10. Any one molecule's loss can relieve that, so a fast loss may only thin the layer."]}}}, "Si₃N₄": {"no_layer": "No layer was built, since by r²SCAN+rVV10 the whole molecule leaves within a second even at 100 °C, and no reaction that was found would leave a lasting product within an hour at 1 kPa and up to 400 °C."}}, "precursor_on_a_full_layer": {"W(110)": {"cell": "1.48 nm², with 154 atoms in the slab and its layer, 2×2 k-points and a cutoff of 510 eV", "not_searched": ["No attack on the inhibitor was searched, since none of the usual sorts suits it and this precursor.", "The clean face's reaction HfCp(NMe₂)₃ → Hf(NMe₂)₃* + C₅H₅* wasn't searched here."], "whole_molecule": {"held_by": "no bond or hydrogen bond, going by distances", "shortest_distances_Å": {"its Hf to an inhibitor's H": 3.17}, "height_of_its_Hf_above_the_undisturbed_layer's_highest_heavy_atom_Å": 3.0, "bader_charge_of_the_bound_molecule_e": 0.0, "binding_energy_eV": {"r²SCAN+rVV10": -0.84, "rev-vdW-DF2": -0.71, "optB88-vdW": -1.01, "spread": "0.30 eV (36%)"}, "vibrations": "estimated", "desorption": {"log10_prefactor_per_second_at_250_C": 19.1, "log10_rate_constant_per_second": {"r²SCAN+rVV10": [10.5, 12.1, "at once"], "rev-vdW-DF2": [12.0, "at once", "at once"], "optB88-vdW": [8.4, 10.5, 11.9], "spread": [3.6, null, null]}}}, "fastest_reaction_by_r²SCAN+rVV10_at_250_C": {"equation": "HfCp(NMe₂)₃ → C₁₁H₂₂HfN₃* + H*, by C–H scission", "doubts": ["Some of these results are doubtful; see the notes after them."], "sort": "scission of one of its C–H bonds", "lengths_at_its_top_Å": {"C–H, parting": 1.69}, "barrier_eV": {"r²SCAN+rVV10": 1.9, "rev-vdW-DF2": 2.0, "optB88-vdW": 1.96, "spread": "0.10 eV (5%)"}, "top_eV": {"r²SCAN+rVV10": 1.06, "rev-vdW-DF2": 1.29, "optB88-vdW": 0.96, "spread": "0.33 eV (31%)"}, "reaction_energy_eV": {"r²SCAN+rVV10": 0.07, "rev-vdW-DF2": 0.19, "optB88-vdW": -0.06, "spread": "0.25 eV"}, "vibrations": "estimated", "log10_prefactor_per_second_at_250_C": 10.7, "notes_on_the_results": {"doubts": ["By r²SCAN+rVV10 at 250 °C its H could return within a second, so its rate holds only if that H is carried off.", "Its saddle wasn't followed down to the reactants and the products.", "Its product has a HfC₁₁H₂₂N₃ with no bond to the face or the layer. Whether that would stay wasn't calculated."]}}, "log10_rate_of_the_fastest_reaction_per_site_per_second": {"r²SCAN+rVV10": [-15.7, -13.6, -12.1], "rev-vdW-DF2": [-18.4, -15.8, -14.0], "optB88-vdW": [-14.4, -12.6, -11.3], "spread": [4.0, 3.2, 2.7]}}}, "precursor_on_a_layer_with_one_molecule_missing": {"W(110)": {"cell": "1.48 nm², with 140 atoms in the slab and its layer, 2×2 k-points and a cutoff of 510 eV", "not_searched": ["No further reaction was searched, since in the learned potential the precursor reacts freely with the face itself."], "whole_molecule": {"held_by": "no bond or hydrogen bond, going by distances", "shortest_distances_Å": {"its H to the face's W": 2.8}, "height_of_its_Hf_above_the_undisturbed_layer's_highest_heavy_atom_Å": 1.3, "bader_charge_of_the_bound_molecule_e": -0.07, "binding_energy_eV": {"r²SCAN+rVV10": -1.02, "rev-vdW-DF2": -0.82, "optB88-vdW": -1.17, "spread": "0.35 eV (34%)"}, "vibrations": "estimated", "desorption": {"log10_prefactor_per_second_at_250_C": 19.1, "log10_rate_constant_per_second": {"r²SCAN+rVV10": [8.3, 10.4, 11.8], "rev-vdW-DF2": [10.7, 12.3, "at once"], "optB88-vdW": [6.5, 9.0, 10.6], "spread": [4.2, 3.3, null]}}}, "fastest_reaction_by_r²SCAN+rVV10_at_250_C": {"equation": "HfCp(NMe₂)₃ → C₁₁H₂₂HfN₃* + H*, by C–H scission", "doubts": ["Some of these results are doubtful; see the notes after them."], "sort": "scission of one of its C–H bonds", "lengths_at_its_top_Å": {"C–H, parting": 1.49}, "barrier_eV": {"r²SCAN+rVV10": 0.21, "rev-vdW-DF2": 0.42, "optB88-vdW": 0.63, "spread": "0.42 eV (200%)"}, "top_eV": {"r²SCAN+rVV10": -0.81, "rev-vdW-DF2": -0.4, "optB88-vdW": -0.54, "spread": "0.41 eV (51%)"}, "reaction_energy_eV": {"r²SCAN+rVV10": -1.91, "rev-vdW-DF2": -1.41, "optB88-vdW": -1.58, "spread": "0.50 eV (26%)"}, "vibrations": "estimated", "log10_prefactor_per_second_at_250_C": 10.9, "notes_on_the_results": {"doubts": ["By r²SCAN+rVV10 at 250 °C its H could return within a second, so its rate holds only if that H is carried off."]}}, "log10_rate_of_the_fastest_reaction_per_site_per_second": {"r²SCAN+rVV10": [4.1, 4.0, 3.2], "rev-vdW-DF2": [1.9, 0.7, -0.1], "optB88-vdW": [3.5, 2.1, 1.1], "spread": [2.2, 3.3, 3.3]}}}, "comparison": {"about": "These are calculated steps on ideal slabs, and no forecast of whether or where a film grows, even where the methods agree. A rule that we built on such steps called 22 of 50 published cases of selective deposition rightly (44%), where always saying “no selectivity” gets 25. What follows comes from the same states as the rates above. The precursor's uptake is how often an empty site gains it for at least a second. Where the bound molecule stays that long, every collision is assumed to count, less any that a calculated saddle before that state turns back. Otherwise it's the collisions times the chance of its likeliest reaction that leaves its central atom there. It has a range where a product can fall back or carry that atom off, or where the whole molecule, if it ignored its neighbours, would fill most sites but leaves within a second, as the further step that uses that state up takes a second or no time. Where r²SCAN+rVV10 has a by-product leave within that second, its calculated exit is the further step, and gives no range. By our own criterion the inhibitor stays where a lone molecule takes the layer's form within 100 s at 100 Pa, and then can't return to the gas within a second. A form that loses an H to a metal, or an acidic one to a bare metallic nitride's N or a metal's adsorbed O (whose hop to the metal is assumed), stays instead unless it's over 0.2 eV uphill in free energy, with that H adsorbed or gone as H₂ at 0.1 Pa, and always where we lack the H's energy. The layer is then taken to be complete, unless heat removes one of its molecules, or takes one over the top of a scission on a metal (other than a β hydrogen's), within a second, which may only thin it, and the precursor then has no rate. Nor has it where a form that wouldn't last crosses such a top, or loses one of two fragments other than H, sooner than it returns to the gas. Otherwise, where no form stays the surface is taken to be clean, though a few molecules may still break there, and where only another form does, whose layer wasn't calculated, the precursor has no rate. A layer is full by our own cut-off on what a further molecule gains, and a missing molecule's site is as it was before the inhibitor came. Further bonds, cross-links and reactions of a molecule's leftover ligands are left out, and only a few sorts of loss were searched. A form that has given off a by-product is assumed not to return, though on a hydroxylated oxide it might, by taking a neighbouring OH's proton.", "the_inhibitor's_fate": {"W(110)": {"note": "These leave out its decomposition, which has no calculated rate.", "r²SCAN+rVV10": ["stays unless it decomposes", "stays unless it decomposes", "stays unless it decomposes"], "rev-vdW-DF2": ["stays unless it decomposes", "stays unless it decomposes", "stays unless it decomposes"], "optB88-vdW": ["stays unless it decomposes", "stays unless it decomposes", "stays unless it decomposes"]}, "Si₃N₄": {"r²SCAN+rVV10": ["doesn't stay", "doesn't stay", "doesn't stay"], "rev-vdW-DF2": ["doesn't stay", "doesn't stay", "doesn't stay"], "optB88-vdW": ["doesn't stay", "doesn't stay", "doesn't stay"], "HSE06-D3(BJ)": ["doesn't stay", "doesn't stay", "doesn't stay"], "ωB97M-V": ["doesn't stay", "doesn't stay", "doesn't stay"]}}, "log10_of_the_precursor's_uptake_on_W(110)_over_that_on_Si₃N₄": {"without the inhibitor": {"r²SCAN+rVV10": [2.6, 3.7, 4.4], "rev-vdW-DF2": [4.7, 5.4, 5.8], "optB88-vdW": [1.1, 2.4, 3.3], "spread": [3.6, 3.0, 2.5]}}, "at_250_C": {"without the inhibitor": "By r²SCAN+rVV10, on W(110) the precursor binds by 4.5 eV and stays, and is assumed to be taken up at every collision, which is an upper limit, as any barrier on its way in is left out. On W(110) its bound state already has a bond far longer than in the gas, and so is partly reacted. On Si₃N₄ the precursor is taken up by reacting (N–H* + HfCp(NMe₂)₃ → N–Hf(C₅H₅)(NMe₂)₂* + HNMe₂), at about 10^0 s⁻¹. On Si₃N₄ a reaction whose path wasn't found could be faster. Its calculated uptake is at least tenfold faster on W(110) by all 3 methods. It's over 1 s⁻¹ on both by r²SCAN+rVV10 and optB88-vdW."}}, "run_times": {"about": "Measured hours of all the calculations that this pair draws on, most of which other records share. A card is a GPU.", "programs": ["dft", "dft", "PET-MAD-S 1.6.0", "simple-dftd3 1.7"], "r²SCAN+rVV10": {"core_hours": 1393.26, "card_hours": 0.26}, "rev-vdW-DF2": {"core_hours": 151.97}, "optB88-vdW": {"core_hours": 170.55}, "HSE06-D3(BJ)": {"core_hours": 1.21, "card_hours": 0.08}, "ωB97M-V": {"core_hours": 2.47, "card_hours": 0.13}, "searches, and other runs": {"core_hours": 369.49, "card_hours": 0.19}}}